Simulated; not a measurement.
{"step": "Ta(HN(CH3)2)(N(CH3)2)4(NH2)* → Ta(N(CH3)2)4(NH2)* + HN(CH3)2*", "face": "ε-TaN(10-11)", "about": "Part of a network of reactions for the thermal atomic layer deposition of TaN on itself. The slab was cut from the crystal at rev-vdW-DF2's lattice (a = 5.210, c = 2.913 Å), and is 9.2 Å thick, with its lowest 58% of atoms held and N outermost. In rev-vdW-DF2 it had the lowest surface energy of 12 endings with the film's own formula, of 4 low-index faces that aren't polar, each in its smallest cell. In rev-vdW-DF2's tests of this slab with Cl, CO and an adatom, a finer k-mesh than the energies' moved an energy of adsorption by up to 0.02 eV (0.7%), a wider cell (where the site was the same) by 0.006 eV (0.3%), and more held layers by 0.03 eV (1.1%), where the percentages are of those energies' mean size. Vibrations are taken on a rigid slab, so by the reduced mass the stretch of a bond to one of its N, other than H's, can be a quarter or more too low. The film is taken to be this form of the crystal, though it may grow in another, or be amorphous.", "method": "Plane-wave PAW DFT in our DFT code. rev-vdW-DF2 made the structures and vibrations, from starts that learned potentials proposed, and r²SCAN+rVV10, optB88-vdW and RPBE are single points on those structures. optB88-vdW is close kin to rev-vdW-DF2, so their agreement shows little, and RPBE has no dispersion, so it binds large fragments too weakly. A star marks what is adsorbed. Each fragment is alone in its cell on a clean face, where a film that grows is crowded and rough. Energies are electronic, with no zero-point energy unless they say so. The slab is Ta84N84, with its lowest 98 atoms held, in a cell of 1.96 nm² by 30 Å, with a dipole correction. Its k-mesh is 2×2 shifted for structures and 2×2 shifted for energies, which are extrapolated from a Gaussian smearing of 0.2 eV. Each energy had a search for lower electronic states. rev-vdW-DF2's also tested for a magnet, and the other methods have spin only where it found one. Wavenumbers are with the slab held still, so by the reduced mass the stretch of a bond to one of its atoms is too low, by up to about half where that atom is much the lighter. Reactants and products are each at their lowest found, and apart, from runs that aren't among those timed here. Atoms count as bonded within 1.22 times the sum of their covalent radii plus 0.1 Å, and hollows of different stacking aren't told apart.", "search": "The learned potential PET-MAD began 18 scans and 40 guesses with the bonds half made, and refined the lowest, which it also tried at 24 other places. Another learned potential climbed from 32 copies of the lowest tops. DFT tried 3 of the lowest paths, and a lower one may exist. Moves between sites and conformers are taken to be faster than the step. One calculator jumped between all these structures, which is the likely cause of any warning on its trajectory's energy.", "known_errors": ["Against 15 barriers of small molecules on Ru, Rh, Ir and NiAl, derived from measurements (three are those of functionals that match molecular beams, one of them RPBE), the mean absolute error was 0.41 eV (46% of the mean size) in rev-vdW-DF2, 0.50 (55%) in r²SCAN+rVV10, 0.35 (39%) in optB88-vdW and 0.16 (18%) in RPBE. On average rev-vdW-DF2 put the 7 from the gas 0.56 eV (77%) too low, the 5 splittings on the surface 0.29 eV (31%) too low and the 3 recombinations 0.28 eV (22%) too high. In rev-vdW-DF2, 29 differences between them of over 0.2 eV (0.87 on average) were 58% off, and 86% had the right sign. So rev-vdW-DF2 missed our pass mark (0.2 eV and 25%, with differences under 50% off and 85% right in sign). RPBE met it. Trends between faces are barely tested. No measured case had a halogen, a precursor or a large ligand, or was on Mo or a silicide.", "In all 26 whole reactions that were checked against tabulated enthalpies (of metal halides, carbonyls and RuO₄), all four methods put the way from the gaseous precursor to the film too far uphill, by a mean 1.6 to 1.9 eV a molecule (47% to 57% of the mean size). Their spread doesn't show this error, and how it's shared among the steps is unknown.", "A random 162 steps were searched again on PET-MAD alone, about three times as hard and from another seed. In rev-vdW-DF2 its top was over 0.1 eV lower (about 14% of a typical barrier) in 24, and that much higher in 11. Only 10 of the lower ones were converged saddles that lead to the products, and those were at most 0.5 eV lower.", "As a test of the program alone, VASP made r²SCAN+rVV10 single points on the same structures for 1099 steps of smaller fragments without spin. Its barriers differed from our DFT code's by a mean 0.004 eV (0.6% of their mean size), and by at most 0.03."], "outcome": "The top is a saddle that was converged on DFT's forces, with a negative curvature along its mode. DFT relaxations from its two sides gave the structures before and after it. Those could stop at 0.05 eV/Å, so either may be a shelf and no true minimum.", "top_above_the_reactants_eV": {"rev-vdW-DF2": 0.31, "r²SCAN+rVV10": 0.34, "optB88-vdW": 0.29, "RPBE": 0.12, "range": "0.22 eV, 83% of their mean size (0.05 eV without RPBE)"}, "reaction_energy_eV": {"rev-vdW-DF2": -2.76, "r²SCAN+rVV10": -3.02, "optB88-vdW": -2.63, "RPBE": -1.39, "range": "1.63 eV, 67% of their mean size (0.39 eV without RPBE)", "signs": "agree"}, "rates": {"about": "By transition-state theory, at kT/h over the highest in free energy of the top and the two sides, with no tunnelling, diffusion or count of equivalent paths. Where two fragments meet, a constant is per site, and is to be multiplied by both coverages. The adsorbate's atoms vibrate harmonically on a rigid slab, with imaginary modes and those under 50 cm⁻¹ raised to that, which understates the entropy of what is loosely bound.", "°C": [200, 300, 400], "forward": {"rev-vdW-DF2_zero_point_change_to_the_top_eV": -0.04, "rev-vdW-DF2_prefactor_over_the_top_at_300_°C_per_s": "2.2e+13", "log10_rate_constant_per_s": {"rev-vdW-DF2": [10.4, 11.0, 11.4], "r²SCAN+rVV10": [10.1, 10.7, 11.1], "optB88-vdW": [10.6, 11.1, 11.5], "RPBE": [12.4, 12.6, 12.8], "range": [2.3, 1.9, 1.7], "range_without_RPBE": [0.5, 0.4, 0.4]}}, "backward": {"rev-vdW-DF2_zero_point_change_to_the_top_eV": -0.03, "rev-vdW-DF2_prefactor_over_the_top_at_300_°C_per_s": "1.8e+14", "log10_rate_constant_per_s": {"rev-vdW-DF2": [-18.2, -12.5, -8.5], "r²SCAN+rVV10": [-21.3, -15.0, -10.6], "optB88-vdW": [-16.6, -11.1, -7.3], "RPBE": [-1.7, 1.2, 3.2], "range": [19.6, 16.2, 13.8], "range_without_RPBE": [4.7, 3.9, 3.3]}}}, "in_rev-vdW-DF2": {"apart": {"Ta(HN(CH3)2)(N(CH3)2)4(NH2)*": "N to 1 Ta", "Ta(N(CH3)2)4(NH2)*": "Ta to 1 N and 2 Ta; N to 1 Ta (×2); N to 2 Ta", "HN(CH3)2*": "N to 1 Ta"}, "along_the_path": {"before": {"eV_against_the_top_on_the_structures_mesh": -0.05, "parting_Ta1–N6_Å": 2.62, "bonded": "N to 1 Ta"}, "top": {"eV_against_the_top_on_the_structures_mesh": 0.0, "parting_Ta1–N6_Å": 3.12, "bonded": "N to 1 Ta"}, "after": {"eV_against_the_top_on_the_structures_mesh": -0.2, "parting_Ta1–N6_Å": 4.24, "bonded": "N to 1 Ta"}}, "at_the_top": {"bonds_to_the_slab_Å": {"N48–Ta(s)": [2.19]}, "own_bonds_Å": {"C2–N6": 1.47, "N6–C8": 1.47, "Ta1–N16": 2.02, "C12–N16": 1.46, "N16–C17": 1.45, "Ta1–N25": 2.04, "C21–N25": 1.47, "N25–C26": 1.45, "Ta1–N34": 1.98, "C30–N34": 1.46, "N34–C35": 1.46, "Ta1–N43": 2.03, "C39–N43": 1.46, "N43–C44": 1.46, "Ta1–N48": 2.27}, "bader_charge_e": 0.02, "bader_charges_e": {"Ta1": 2.52, "C2": 0.33, "N6": -0.96, "C8": 0.31, "C12": 0.34, "N16": -1.14, "C17": 0.36, "C21": 0.32, "N25": -1.13, "C26": 0.34, "C30": 0.33, "N34": -1.14, "C35": 0.31, "C39": 0.3, "N43": -1.12, "C44": 0.35, "N48": -1.3}, "work_function_eV": {"clean": 4.27, "with_it": 3.3}, "d_band_centre_of_the_bonded_atoms_when_clean_eV": 0.78, "largest_move_of_a_slab_atom_Å": 0.1, "wavenumbers_cm-1": "44i 24 31 41 44 54 61 63 85 88 102 110 116 125 126 136 144 153 159 167 182 195 215 224 230 236 238 242 243 247 261 268 272 276 280 302 303 309 321 330 334 354 366 371 372 413 457 490 523 527 536 551 723 859 895 925 942 945 947 965 1000 1027 1030 1037 1039 1051 1054 1055 1059 1066 1105 1107 1108 1110 1116 1118 1119 1127 1140 1165 1220 1227 1228 1233 1237 1376 1378 1379 1384 1390 1400 1401 1403 1407 1409 1411 1416 1417 1419 1420 1426 1428 1432 1434 1435 1439 1439 1443 1445 1446 1450 1453 1456 1460 1461 1464 1489 2791 2834 2857 2861 2864 2865 2870 2870 2874 2874 2884 2884 2894 2895 2904 2907 2910 2915 2980 2982 2989 2994 3005 3022 3023 3029 3032 3047 3052 3057 3296 3330 3373", "structure_Å": "Ta1 0.00 0.00 3.58; C2 2.90 -2.70 4.65; H3 2.37 -2.96 5.57; H4 3.49 -1.79 4.83; H5 3.60 -3.52 4.40; N6 1.93 -2.45 3.57; H7 2.48 -2.11 2.77; C8 1.29 -3.71 3.16; H9 0.54 -3.53 2.39; H10 2.02 -4.46 2.78; H11 0.78 -4.15 4.03; C12 -0.87 0.27 6.49; H13 -0.95 -0.54 7.23; H14 -1.82 0.32 5.94; H15 -0.75 1.22 7.05; N16 0.26 0.06 5.59; C17 1.49 -0.07 6.34; H18 1.48 -0.98 6.97; H19 1.62 0.79 7.03; H20 2.35 -0.12 5.67; C21 2.08 2.10 4.03; H22 1.22 2.38 4.66; H23 2.27 2.94 3.33; H24 2.97 2.01 4.68; N25 1.83 0.87 3.29; C26 3.03 0.51 2.57; H27 2.89 -0.32 1.86; H28 3.86 0.25 3.26; H29 3.39 1.37 1.96; C30 -2.70 1.49 3.55; H31 -3.02 0.54 4.00; H32 -3.29 1.66 2.63; H33 -2.93 2.31 4.26; N34 -1.27 1.47 3.24; C35 -0.87 2.78 2.73; H36 0.17 2.78 2.38; H37 -1.49 3.04 1.84; H38 -1.02 3.57 3.49; C39 -2.41 -1.71 2.77; H40 -2.46 -0.89 2.04; H41 -3.42 -1.79 3.23; H42 -2.22 -2.65 2.23; N43 -1.41 -1.45 3.80; C44 -1.47 -2.49 4.82; H45 -1.40 -3.50 4.36; H46 -0.65 -2.37 5.54; H47 -2.43 -2.45 5.36; N48 0.28 -0.86 1.51; H49 -0.43 -1.60 1.40; H50 1.17 -1.36 1.54; Ta(s) 0.42 0.10 -0.46"}}, "notes": ["Whatever has over nine atoms other than H is in a wider cell than the rest. Each energy is taken against its own cell's clean slab."], "run_times": ["a search for a fragment's poses with the learned potential PET-MAD (218 atoms): 2,910 s on 16 vCPUs (AMD EPYC).", "a search for a step's saddles with the learned potential PET-MAD (218 atoms): 4,256 s on 16 vCPUs (Intel Xeon).", "rev-vdW-DF2 search for a saddle and its ends in our DFT code, with the learned potential PET-MAD choosing the steps, 2 runs (218 atoms): 1,609 to 23,578 s each on 16 vCPUs (AMD EPYC, Intel Xeon).", "rev-vdW-DF2 relaxation of a slab in our DFT code (168 atoms): 202 s on 16 vCPUs (Intel Xeon).", "a run of our DFT code that needed more memory, 2 runs (168 to 218 atoms): 253 to 372 s each on 16 vCPUs (AMD EPYC, Intel Xeon).", "rev-vdW-DF2 single point on a slab in our DFT code, with a search for lower electronic states, 2 runs (168 to 218 atoms): 668 to 726 s each on 32 vCPUs (AMD EPYC, Intel Xeon).", "r²SCAN+rVV10 single point on a slab in our DFT code, with a search for lower electronic states, 2 runs (168 to 218 atoms): 951 to 1,102 s each on 16 vCPUs (Intel Xeon).", "optB88-vdW single point on a slab in our DFT code, with a search for lower electronic states, 2 runs (168 to 218 atoms): 178 to 227 s each on 16 vCPUs (AMD EPYC).", "RPBE single point on a slab in our DFT code, with a search for lower electronic states, 2 runs (168 to 218 atoms): 270 to 332 s each on 16 vCPUs (AMD EPYC, Intel Xeon).", "rev-vdW-DF2 single point on a slab in our DFT code, with a search for lower electronic states (168 atoms): 150 s on 16 vCPUs (AMD EPYC).", "searches for saddles and their ends with a learned potential, and not DFT (218 atoms): 36 s on one shared H100.", "rev-vdW-DF2 force constants of an adsorbate by finite differences in our DFT code, 9 runs (218 atoms): 2,841 to 6,614 s each on 16 vCPUs (AMD EPYC, Intel Xeon)."]}